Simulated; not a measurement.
{"formula": "SrIrPt", "space_group": "Imma", "property": "optical response and colour of a metal", "method": {"name": "r²SCAN", "program": "dft", "known_error": "In our tests on 21 metals, its reflectance near 633 nm missed the measured one by 4 percentage points in the median, but by 19 to 28 in copper, TiN and AuAl₂, and in an earlier test by 38 in VN."}, "notes": ["The spectrum is that of independent particles, without local fields or spin–orbit coupling. The free electrons' damping isn't calculated, but taken as 0.1 eV. The transitions between bands are smeared by 0.1 eV, and their lifetimes, which would smooth peaks and dips, are left out.", "A reflectance is a flat surface's at normal incidence, and the colour is that of its mirror reflection in daylight. They and ε are means over polarisations. The film is free-standing and has that mean ε, and the sunlight is AM1.5G. The sphere is far smaller than the wavelength, and a value for a range is a mean over photon energy.", "These are the figures of the magnetic order that is given, and can change much with that order. The plasma energy and colour can be far off if the moments are false.", "The lowest plasmon is taken as the first energy at which ε₁ rises through zero with an ε₂ under 2, or under 5 if that zero is sharp. The strongest peak of energy loss can lie far higher. Over 8 eV ε₁ often grazes zero, so the plasmon can be many eV wide, and another zero could have counted. Its energy hasn't been tested against measurement."], "caution": "The crystal's structure or ground state is in some doubt; see the notes after the results.", "values": {"unscreened_plasma_energy_of_free_electrons_eV": 4.04, "least_unscreened_plasma_energy_over_polarisations_eV": 3.51, "polarisation_of_plasmon_and_onset": "along a", "lowest_plasmon_eV": 11.93, "interband_onset_eV": null, "reflectance_percent": {"450 nm": 59, "550 nm": 63, "633 nm": 69, "650 nm": 69}, "permittivity_at_633_nm": {"ε1": -13, "ε2": 23}, "interband_ε2": {"0.5 eV": 40, "0.75 eV": 48, "1 eV": 49, "1.25 eV": 44, "1.5 eV": 43, "2 eV": 21, "3 eV": 9.7, "5 eV": 6.0}, "plasmonic_quality_−ε1/ε2_at_633_nm": 0.57, "colour_CIELAB": {"L*": 84, "a*": 3, "b*": 4, "C*": 5}, "sunlight_absorbed_by_an_opaque_piece_percent": 35, "daylight_through_a_10_nm_film_percent": 24, "width_of_hyperbolic_range_eV": 0.0, "absorption_of_a_small_sphere_in_water_um2_per_um3": {"400 to 700 nm": 17, "700 to 1350 nm": 3.3}, "mean_interband_ε2_from_800_to_2500_nm": 46}, "structure": {"cell": {"a": 5.369, "b": 5.525, "c": 7.844}, "sites": [["Sr", "4e", 0, 0.25, 0.6229], ["Ir", "4c", 0.25, 0.25, 0.25], ["Pt", "4a", 0, 0, 0]], "relaxed_in": "r²SCAN", "starting_structure": "a calculated one from the Alexandria database"}, "ground_state": {"method": "r²SCAN", "program": "dft", "energy_above_hull_meV_per_atom": 23, "magnetic_order": "ferromagnetic", "kind_of_order_is_decided_in_this_method": false}, "notes_on_the_results": {"notes": ["The free electrons' plasma energy is 4.04 eV (4.8 along a, 3.7 along b and 3.5 along c). The plasmon is given for light polarised along a, where the crystal conducts best. That polarisation's ε₁ first rises through zero at 0.75 eV, but with an ε₂ of 54 that is too damped to count as a plasmon. The lowest zero that is sharp, or has little loss, is the plasmon at 11.93 eV. By axis, the lowest plasmons are: none under 8 eV (a zero at 0.75 eV is too damped) along a, none under 8 eV (a zero at 0.52 eV is too damped) along b and 6.78 eV (a zero at 0.49 eV is too damped) along c.", "Up to 8 eV, the mean ε₂ of the transitions between bands has a local peak of 49 at 0.9 eV. For light polarised along a, the ε₂ of the transitions between bands is already over 1 at 0.3 eV, the lowest energy that is looked at, so no onset is given. A clear window, in which it stays under 1 just above the plasmon, is looked for only where the plasmon lies under 5 eV.", "At 633 nm, by axis, ε is −18 + 18i along a, −7.1 + 25i along b and −14 + 25i along c. Depending on the polarisation, it reflects 75% along a, 63% along b and 69% along c, a contrast of 12 points.", "The absorption of a small sphere of it in water has no strong, clear peak between 0.5 and 5 eV, but rises to 76 μm² per μm³ by 5 eV. The sphere's plasmon needs ε₁ near −3.5 and a small ε₂.", "From 1.00 eV to 1.67 eV, ε₁ is negative for one polarisation and positive for another, and that is the widest of several such stretches. But to count as hyperbolic it has to be larger in size than ε₂ in both, and no such range is 0.05 eV wide. Within that stretch it comes nearest at 1.32 eV, where ε is −11 + 54i along a, 2.0 + 30i along b and 10 + 51i along c.", "The remaining notes are on the crystal's structure and ground state.", "The magnetic order is undecided, since the lowest states are too close to rank with confidence. DFT often gives a metal weak moments that the real one lacks, so this one's may not be real.", "The moments vanish in a run with spin–orbit coupling, so the magnetic order that is given may exist only without it."]}, "run_times": {"this_property": ["r²SCAN single point with independent-particle optics (6 atoms, 9×9×9 k-mesh, 65 empty bands, k·p interpolation between the k-points, spin-polarised): 68 min on 4 vCPUs (AMD EPYC)."]}}